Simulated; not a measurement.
{"formula": "Cs2Co3CrF12", "space_group": "R-3m", "property": "magnetic ordering temperature, exchange couplings and magnons", "method": {"name": "r²SCAN linear response, with a classical Monte Carlo", "program": "The DFT code and UppASD 6.0.2"}, "notes": ["These values belong to the calculated collinear order, which may well not be the real one, and another order would have others.", "The spins are turned slightly, with all the electrons free to relax, and the energy is mapped on E = −Σ J e·e over pairs of unit vectors, so a positive J favours parallel spins.", "The response leaves out the U with which the crystal was relaxed.", "The model leaves out anisotropy, which can hold a collinear order against a small gain.", "The Curie–Weiss temperature is much rougher than an ordering temperature, and can have the wrong sign where couplings compete.", "A coupling's neighbours are the number of such pairs that an atom of its first site has, on average.", "An element's sites are numbered as they come in the structure.", "The remaining notes are on the crystal's structure and ground state.", "r²SCAN+U can choose the wrong magnetic order, or give one to a crystal that really has none."], "caution": "Some of these results are doubtful; see the notes after them.", "values": {"curie_temperature_K": null, "mean_field_temperature_K": null, "curie_weiss_temperature_K": -66, "model_keeps_the_order": false, "magnon_bandwidth_meV": null, "mean_spins_with_what_they_induce_μB": {"Co": 3.32, "Cr": 2.96}, "chief_couplings": [{"pair": "Co–Co", "distance_Å": 3.66, "neighbours": 4, "spins": "parallel", "J_meV": -3.96}, {"pair": "Co–Co", "distance_Å": 6.34, "neighbours": 4, "spins": "parallel", "J_meV": -0.37}, {"pair": "Co–Co", "distance_Å": 7.32, "neighbours": 4, "spins": "parallel", "J_meV": 0.59}, {"pair": "Co–Co", "distance_Å": 7.32, "neighbours": 2, "spins": "parallel", "J_meV": -0.13}, {"pair": "Co–Cr", "distance_Å": 3.68, "neighbours": 2, "spins": "opposed", "J_meV": -1.97}]}, "structure": {"cell": {"a": 7.316, "c": 18.095}, "sites": [["Cs", "6c", 0, 0, 0.3773], ["Co", "9d", 0.5, 0, 0.5], ["Cr", "3a", 0, 0, 0], ["F", "18h", 0.1251, 0.8749, 0.9411], ["F", "18h", 0.1287, 0.8713, 0.1909]], "relaxed_in": "r²SCAN+U (U = 2.3 eV on Co and 1 eV on Cr)", "starting_structure": "a calculated one from the Alexandria database"}, "ground_state": {"method": "r²SCAN+U", "program": "dft", "energy_above_hull_meV_per_atom": 3, "magnetic_order": "ferrimagnetic", "kind_of_order_is_decided_in_this_method": false}, "notes_on_the_results": {"notes": ["An oxide or a halide without a gap is often a false metal, whose couplings can be far from the real crystal's.", "In this calculation it has a gap of only 0.07 eV. That is judged on a k-mesh, between whose points so narrow a gap may close. The moment on F2 (0.14 μB) counts as induced, and not as a spin. Induced moments are by Hirshfeld's partitioning.", "All of one atom's couplings add up to: Co −11.2, Cr +11.3 meV. In such a sum each counts as positive where it favours this order. The model fades them out between 7 and 14 Å, and each sum is of the faded ones, though the chief couplings are given whole. In the model, parallel spins lie 5.6 meV per spin above this order, with the structure held.", "Cooled in UppASD, the model ends in a spiral or canted state, 7.0 meV per spin below this order. In that state the Co–Co pairs at 3.66 Å that are parallel in this order have a mean cosine of −0.47, and the Co–Cr pairs at 3.68 Å that are opposed in this order have a mean cosine of −0.15.", "In a classical Monte Carlo (UppASD) the cooled state orders at 9.9 K, against 41 K in mean field. Since that state isn't the collinear order that was calculated, neither of its temperatures is given as a value. Couplings from small turns may not hold so far from the calculated order, so they suggest only that turning some spins would lower it. In a ferrimagnet the Curie–Weiss temperature describes only the susceptibility far above the transition, and says little about the transition itself.", "The response is on a k-mesh of 343 points, with a smearing of 0.1 eV. The DFT code warned that this smearing is too wide for a gap on that mesh, so the couplings may be far from those at 0 K.", "The remaining notes are on the crystal's structure and ground state.", "The magnetic order is undecided, since the lowest states are too close to rank with confidence.", "The ground state's Fermi level lies about 0.3 eV below a gap of about 2.3 eV, with 1 hole between them for every 18 atoms.", "The crystal comes out as a metal with its U, which suits insulators: a U favours moments, and an order of charges or orbitals that would open a gap can be missed."]}, "run_times": {"this_property": ["r²SCAN single point (18 atoms, 4×4×4 k-mesh, spin-polarised, light settings): 48 s on 4 vCPUs (Intel Xeon).", "r²SCAN single point with exchange couplings (18 atoms, 7×7×7 k-mesh, spin-polarised): 6.0 min on 16 vCPUs (Intel Xeon).", "UppASD, classical Heisenberg Monte Carlo temperature scan with the model's ground state (4 spins and 324 couplings per cell, supercells of some thousands of spins): 2.8 min on 2 vCPUs (AMD EPYC).", "Together these used 1.8 vCPU-hours."]}}